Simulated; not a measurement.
{"formula": "ScZnSb2", "space_group": "Cm", "property": "orbital make-up of the electronic states", "method": {"name": "r²SCAN, with Löwdin's projections of the states", "program": "our DFT code", "known_error": "In our tests on 61 crystals, our DFT code and VASP agreed within 0.05 eV on a centre and 1 point on a share nine times in ten, but another choice of orbitals often changes a share by 10 to 60% of itself, and typically moves a centre by 0.1 eV, or by 0.3 for an early metal's d and 0.7 for a metal's p."}, "notes": ["Our DFT code projects the states on free atoms' orbitals, made orthogonal by Löwdin's method, and our own script averages over energy, so counts and shares are approximate.", "A shell's centre is the mean energy of the middle 80% of its filled states, over all its element's atoms, and its marks are the means around their 10% and 90% points. Its count includes its share of the bonds, so a formally empty shell has one too.", "In our tests against measurement (in arXiv:1505.05245 and arXiv:2007.11150), r²SCAN put the d states of Zn and Cd 1.6 to 3.2 eV too high.", "Energies are from the Fermi level, and states are counted down to −17 eV. A shell may have gaps between its marks, so its centre is a mean and needn't be a level. Weight in a distant band can pull a mark far out, and the centre too.", "Densities of states are of both spins, and are converged to about 5%, except beside narrow peaks and in dips. Those at the Fermi level are averaged over about 0.1 eV, so beside a steep edge they take in its tail.", "The rest of the states lies in shells that aren't named, such as most elements' outer s, or in no orbital, as between the atoms. Most metals' empty p shells aren't projected on, so their neighbours' counts and shares take in part of that weight.", "The d shell of Sc is wide enough to take in part of the neighbours' states, so its weight in the filled states and at the Fermi level can be too high.", "These states are calculated without spin–orbit coupling, which would split Sb 5p."], "values": {"filled_shells": {"Sc 3d": {"electrons_per_atom": 2.0, "centre_eV": -2.04, "lower_mark_eV": -6.6, "upper_mark_eV": -0.4}, "Zn 3d": {"electrons_per_atom": 10.0, "centre_eV": -7.54, "lower_mark_eV": -7.7, "upper_mark_eV": -7.3}, "Sb 5s": {"electrons_per_atom": 1.7, "centre_eV": -9.4, "lower_mark_eV": -11.0, "upper_mark_eV": -4.9}, "Sb 5p": {"electrons_per_atom": 3.8, "centre_eV": -2.87, "lower_mark_eV": -6.1, "upper_mark_eV": -0.8}}, "states_at_the_fermi_level_per_eV_per_atom": 0.41, "mean_states_per_eV_per_atom_in_ranges_from_the_fermi_level": {"−1.5 to 0 eV": 0.51, "−0.3 to 0 eV": 0.42, "0 to 0.3 eV": 0.42, "0 to 1.5 eV": 0.46}, "shares_at_the_fermi_level_percent": {"Sb 5p": 53, "Sc 3d": 31, "Sb 5s": 2, "Zn 3d": 1, "the rest": 13}, "states_at_the_fermi_level_per_eV_per_atom_of_its_element": {"Sc 3d": 0.51, "Zn 3d": 0.013, "Sb 5s": 0.017, "Sb 5p": 0.44}}, "structure": {"cell": {"a": 10.881, "b": 3.919, "c": 4.291, "beta": 99.31}, "sites": [["Sc", "2a", 0, 0, 0], ["Zn", "2a", 0.202, 0, 0.5801], ["Sb", "2a", 0.4457, 0, 0.4761], ["Sb", "2a", 0.7196, 0, 0.0548]], "relaxed_in": "r²SCAN", "starting_structure": "a calculated one from the Alexandria database"}, "ground_state": {"method": "r²SCAN", "program": "our DFT code", "energy_above_hull_meV_per_atom": 160, "magnetic_order": "none"}, "notes_on_the_results": {"notes": ["Within 1.5 eV of the Fermi level the density of states, per eV and atom and averaged over about 0.1 eV, is highest (0.66) at −1.35 eV. Within 1.5 eV of the Fermi level it is lowest (0.39) at the upper end of that range."]}, "run_times": {"this_property": ["Our DFT code, r²SCAN single point with density of states (4 atoms, 900 k-points, 5,184-point k-mesh for the density of states): 38 s on 16 vCPUs (AMD EPYC)."]}}